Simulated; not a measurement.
{"material": "amorphous SiO₂/largely crystalline HfO₂ with an oxide layer of 75% Al and 25% La", "family": "dipole layers between amorphous silica and largely crystalline hafnia", "design": {"dopant": "Al", "codopant": "La", "share": 25}, "added_cations_1e14_per_cm2": {"Al": 5.44, "La": 1.81}, "method": "Learned potentials made this structure. NEP89 quenched the two films, and PET-MAD relaxed them, and then, with every mass set to 25 u, melted the middle of the stack at 5000 K, held it at 3200 K for 4.5 ps, cooled it to 1400 K in 9 ps and then to 100 K, and relaxed it. r²SCAN at 500 eV (PAW, Γ point, dipole correction) then relaxed it for up to 12 steps, towards 0.12 eV/Å. Atoms tagged 0 stayed where the potentials put them, and those tagged 2 moved as one body. The undoped stacks' and crystalline oxides' values were calculated beforehand in the DFT code, with the same PAW files. A threshold shift is the vacuum step of a blank, which is the same stack with a layer of HfO₂, less this stack's.", "check_against_measurements": "This method missed its check: for six elements, differences between mean shifts were 0.32 V off, where 0.25 was allowed and predicting no change gives 0.44. That supports a large change's direction, and not its size. The other quantities are unchecked. Measured with Al alone, in other stacks: +40 mV for each 10¹⁴/cm² (Suarez-Segovia et al., IEEE Electron Device Letters), and +0.12 V for 0.56 nm of its oxide (Zheng et al., IEEE Transactions on Electron Devices, 2022).", "limits": "There is no silicon channel, gate metal or fixed charge, and the layer was put at the interface by hand. The potentials have no explicit long-range electrostatics. PET-MAD's energies favour large dipoles more than r²SCAN's do, so it probably exaggerates differences between layers. The slab's free faces can set its gap. The melt's height is fixed by an assumed volume for each oxide, which the added thickness mostly repeats.", "note": "This is one small glass. Its step scatters from glass to glass by 0.6 to 1.2 V, depending on the layer, so only the mean of many is a prediction. A state's shares are as the DFT code divides it among the atoms, and another division would give other shares.", "zero_of_the_shifts": "The blank only adds HfO₂ to HfO₂, which should shift nothing, yet its vacuum step lies 0.26 ± 0.05 V from that of the stack with no layer, for an unknown cause. So the zero of these shifts is unsure by about that much, and those from the blank were mostly more negative than the measured ones. This layer's mean shift is negative from the blank and positive from the stack with no layer, so the calculation doesn't show which way it moves a threshold.", "threshold_shift_of_all_cells_V": {"mean": -0.22, "standard_error": 0.081, "cells": 126, "mean_from_the_stack_with_no_layer": 0.052}, "r2SCAN": {"vacuum_step_hafnia_less_silica_eV": -1.259, "slab_gap_eV": 3.913, "highest_filled_state_shares": {"Si": 0.0, "O": 0.95, "Hf": 0.04, "Al": 0.01, "La": 0.0}, "lowest_empty_state_shares": {"Si": 0.0, "O": 0.05, "Hf": 0.01, "Al": 0.0, "La": 0.93}, "threshold_shift_V": -0.357, "largest_force_left_eV_per_angstrom": 0.108, "dopants": {"Al": {"effective_coordination_number": 4.05, "oxygen_bond_angstrom": 1.776, "share_of_its_oxygens_on_Si": 0.25, "share_of_its_oxygens_on_Hf": 0.75}, "La": {"effective_coordination_number": 4.88, "oxygen_bond_angstrom": 2.422, "share_of_its_oxygens_on_Si": 0.55, "share_of_its_oxygens_on_Hf": 0.55}}, "Si_O_Si_bridges": 43, "oxygens_on_one_Si": 10, "O_O_bonds": 0}, "structure_from_the_learned_potentials": {"cell_angstrom": [10.5, 10.5, 28.0], "elements": "Si O Si O O O O O O Si O O O O Si Si O Si O Si O O O O Si O Si Si O O Si O O Si Si Si O O O Si O Si O O O Si Si Si Si O O O O O O O O O O O Si Si O O Si O O Si O O O O Hf O O O O O O O O O O O Hf Hf Hf O Hf O O O O O Hf Hf O O Hf O Hf O O O Hf O O O O Hf Hf O O Hf O O O O Hf Hf O O Hf Hf O O Hf O O Hf O O O Hf Hf O O O Hf O Hf O Hf O Al O O O Al Al O O Al O O O O O La Al Al O La O", "tags": "11101010110010101110000110000110000010011010110111100110111000100001110011112122211211121222111221212222121122212221211121121112211112211221222211111111111111111111", "positions_angstrom": [[6.274, 7.128, 10.714], [10.412, 1.134, 10.141], [3.619, 7.9, 12.327], [9.895, 1.526, 5.959], [3.801, 1.886, 12.376], [2.95, 8.216, 5.236], [6.605, 9.957, 12.201], [3.954, 6.67, 8.661], [9.349, 2.393, 12.214], [7.765, 2.426, 12.603], [7.539, 0.433, 5.19], [5.524, 9.154, 5.161], [2.292, 7.718, 11.354], [8.316, 4.594, 7.602], [6.437, 0.387, 10.852], [4.426, 3.384, 8.484], [3.555, 9.553, 12.66], [6.904, 5.354, 8.24], [2.352, 2.006, 10.193], [0.412, 2.685, 6.501], [1.203, 8.597, 7.148], [1.874, 0.763, 8.126], [1.94, 2.366, 6.085], [6.864, 5.822, 9.825], [7.888, 10.213, 13.208], [10.326, 4.081, 5.937], [7.068, 9.426, 5.632], [8.041, 10.284, 8.231], [0.317, 2.795, 8.13], [5.876, 8.208, 9.541], [10.178, 1.033, 11.765], [9.375, 7.399, 7.182], [2.1, 6.208, 6.731], [9.219, 7.242, 5.564], [4.06, 9.236, 5.891], [2.875, 1.327, 6.936], [1.089, 0.772, 12.426], [3.12, 4.274, 8.156], [8.546, 5.795, 5.239], [0.532, 5.931, 13.202], [6.939, 1.88, 11.308], [1.636, 7.568, 5.958], [9.182, 10.318, 12.225], [5.764, 4.244, 8.131], [6.282, 6.695, 7.448], [3.895, 1.883, 10.747], [8.265, 1.59, 6.067], [5.144, 7.675, 8.189], [1.075, 7.05, 10.464], [4.611, 3.147, 10.072], [7.474, 10.321, 9.733], [0.289, 7.352, 5.032], [3.415, 0.221, 5.892], [0.274, 6.189, 11.594], [4.841, 7.122, 11.566], [9.588, 9.929, 7.895], [8.197, 9.378, 14.564], [3.817, 7.536, 13.927], [7.553, 1.254, 13.784], [7.849, 1.303, 7.646], [10.303, 8.498, 7.945], [2.657, 5.803, 8.205], [1.582, 5.962, 9.382], [7.112, 9.356, 7.264], [8.732, 4.411, 6.058], [4.313, 8.902, 7.442], [8.168, 8.371, 5.03], [1.074, 1.722, 9.17], [9.154, 3.868, 16.27], [0.159, 8.07, 9.526], [4.19, 2.051, 7.582], [7.878, 3.098, 5.565], [4.579, 4.868, 17.504], [5.666, 10.143, 15.14], [0.592, 5.982, 19.33], [0.15, 6.94, 16.95], [0.654, 4.23, 22.969], [5.969, 6.612, 17.605], [4.155, 4.231, 22.969], [0.655, 9.48, 22.969], [9.407, 1.821, 20.96], [4.173, 5.844, 19.324], [2.173, 1.285, 17.266], [7.655, 9.479, 22.969], [5.917, 1.454, 18.768], [3.932, 9.293, 14.947], [5.82, 8.056, 18.976], [4.156, 9.479, 22.969], [2.44, 6.801, 18.702], [5.906, 9.796, 21.149], [5.904, 1.823, 20.96], [9.406, 9.796, 21.149], [7.72, 8.062, 19.382], [2.026, 5.679, 13.714], [9.89, 8.233, 15.587], [2.405, 8.329, 22.54], [4.152, 7.039, 22.907], [3.751, 8.417, 19.047], [9.406, 3.08, 22.542], [6.04, 9.85, 17.914], [4.156, 5.664, 21.439], [7.658, 4.23, 22.97], [7.658, 7.038, 22.91], [4.157, 1.789, 22.916], [9.567, 7.634, 18.779], [2.405, 4.548, 21.151], [8.793, 8.938, 17.2], [1.092, 8.467, 18.823], [9.406, 4.544, 21.147], [5.906, 3.079, 22.543], [9.406, 8.328, 22.54], [3.98, 0.668, 19.308], [0.656, 7.038, 22.913], [4.157, 0.417, 21.444], [2.4, 7.075, 20.956], [6.546, 4.358, 16.607], [0.656, 1.789, 22.915], [7.672, 2.874, 18.67], [7.365, 10.252, 16.419], [2.456, 9.912, 18.453], [2.407, 1.827, 20.961], [0.245, 3.086, 18.646], [9.372, 1.56, 18.839], [2.406, 3.081, 22.544], [0.735, 0.6, 19.317], [7.69, 0.512, 19.42], [2.367, 2.548, 18.813], [5.907, 4.547, 21.151], [5.906, 7.072, 20.958], [0.074, 4.851, 17.635], [4.507, 3.035, 18.445], [2.339, 4.441, 18.179], [8.048, 6.745, 15.552], [7.657, 0.414, 21.442], [0.655, 5.666, 21.44], [2.974, 0.659, 14.642], [3.189, 6.337, 16.766], [7.656, 1.788, 22.911], [0.657, 0.416, 21.443], [0.509, 2.037, 14.913], [7.658, 5.663, 21.44], [9.409, 7.072, 20.958], [5.906, 8.329, 22.539], [2.407, 9.8, 21.152], [1.416, 0.814, 15.662], [7.055, 3.686, 13.297], [8.718, 5.797, 18.206], [4.874, 0.584, 10.392], [7.72, 2.959, 16.905], [10.419, 3.605, 14.995], [10.054, 4.659, 13.601], [8.735, 1.236, 16.912], [7.459, 5.883, 16.938], [3.099, 9.293, 16.681], [6.325, 1.719, 16.669], [10.242, 7.187, 13.879], [0.631, 9.74, 15.586], [1.084, 4.593, 15.897], [5.119, 2.34, 14.698], [2.696, 0.589, 12.884], [2.608, 5.336, 15.352], [7.409, 7.333, 11.809], [7.944, 5.957, 13.468], [3.952, 4.149, 15.563]]}, "structure_after_r2SCAN": {"cell_angstrom": [10.5, 10.5, 28.0], "elements": "Si O Si O O O O O O Si O O O O Si Si O Si O Si O O O O Si O Si Si O O Si O O Si Si Si O O O Si O Si O O O Si Si Si Si O O O O O O O O O O O Si Si O O Si O O Si O O O O Hf O O O O O O O O O O O Hf Hf Hf O Hf O O O O O Hf Hf O O Hf O Hf O O O Hf O O O O Hf Hf O O Hf O O O O Hf Hf O O Hf Hf O O Hf O O Hf O O O Hf Hf O O O Hf O Hf O Hf O Al O O O Al Al O O Al O O O O O La Al Al O La O", "tags": "11101010110010101110000110000110000010011010110111100110111000100001110011112122211211121222111221212222121122212221211121121112211112211221222211111111111111111111", "positions_angstrom": [[6.242, 7.113, 10.68], [10.32, 1.05, 10.043], [3.534, 7.746, 12.214], [9.895, 1.526, 5.959], [3.688, 1.718, 12.284], [2.95, 8.216, 5.236], [6.399, 9.833, 12.046], [3.954, 6.67, 8.661], [9.195, 2.198, 12.115], [7.619, 2.241, 12.527], [7.539, 0.433, 5.19], [5.524, 9.154, 5.161], [2.208, 7.557, 11.276], [8.316, 4.594, 7.602], [6.275, 0.301, 10.732], [4.426, 3.384, 8.484], [3.452, 9.393, 12.516], [6.905, 5.353, 8.226], [2.244, 2.026, 10.184], [0.412, 2.685, 6.501], [1.203, 8.597, 7.148], [1.874, 0.763, 8.126], [1.94, 2.366, 6.085], [6.869, 5.823, 9.804], [7.711, 10.005, 13.028], [10.326, 4.081, 5.937], [7.068, 9.426, 5.632], [8.041, 10.284, 8.231], [0.317, 2.795, 8.13], [5.849, 8.211, 9.53], [10.033, 0.85, 11.652], [9.375, 7.399, 7.182], [2.1, 6.208, 6.731], [9.219, 7.242, 5.564], [4.06, 9.236, 5.891], [2.875, 1.327, 6.936], [0.951, 0.511, 12.271], [3.12, 4.274, 8.156], [8.546, 5.795, 5.239], [0.319, 5.766, 13.01], [6.749, 1.782, 11.234], [1.636, 7.568, 5.958], [9.015, 10.133, 12.059], [5.764, 4.244, 8.131], [6.273, 6.691, 7.434], [3.796, 1.823, 10.663], [8.265, 1.59, 6.067], [5.136, 7.669, 8.176], [0.97, 6.971, 10.39], [4.55, 3.11, 10.072], [7.412, 10.296, 9.693], [0.289, 7.352, 5.032], [3.415, 0.221, 5.892], [0.094, 6.087, 11.42], [4.79, 6.995, 11.479], [9.588, 9.929, 7.895], [7.996, 9.16, 14.376], [3.671, 7.354, 13.799], [7.41, 1.035, 13.656], [7.849, 1.303, 7.646], [10.303, 8.498, 7.945], [2.657, 5.803, 8.205], [1.507, 5.923, 9.296], [7.112, 9.356, 7.264], [8.732, 4.411, 6.058], [4.313, 8.902, 7.442], [8.168, 8.371, 5.03], [1.01, 1.689, 9.146], [8.892, 3.68, 15.996], [0.112, 8.066, 9.509], [4.19, 2.051, 7.582], [7.878, 3.098, 5.565], [4.294, 4.7, 17.267], [5.461, 9.945, 14.941], [0.301, 5.787, 19.084], [-0.082, 6.749, 16.739], [0.348, 4.046, 22.705], [5.674, 6.445, 17.363], [3.85, 4.047, 22.705], [0.349, 9.296, 22.706], [9.101, 1.637, 20.696], [3.87, 5.662, 19.069], [1.883, 1.119, 17.036], [7.35, 9.295, 22.705], [5.624, 1.278, 18.509], [3.727, 9.119, 14.802], [5.518, 7.894, 18.731], [3.851, 9.295, 22.705], [2.133, 6.638, 18.442], [5.6, 9.612, 20.886], [5.598, 1.639, 20.696], [9.101, 9.612, 20.885], [7.416, 7.876, 19.125], [1.822, 5.512, 13.484], [9.674, 8.068, 15.401], [2.099, 8.145, 22.276], [3.846, 6.855, 22.643], [3.449, 8.24, 18.832], [9.101, 2.896, 22.278], [5.762, 9.671, 17.669], [3.85, 5.48, 21.175], [7.352, 4.046, 22.706], [7.352, 6.854, 22.646], [3.851, 1.605, 22.652], [9.279, 7.442, 18.556], [2.1, 4.364, 20.887], [8.558, 8.773, 16.998], [0.787, 8.293, 18.598], [9.101, 4.36, 20.883], [5.6, 2.895, 22.279], [9.101, 8.144, 22.276], [3.692, 0.493, 19.057], [0.35, 6.854, 22.649], [3.851, 0.233, 21.18], [2.094, 6.891, 20.692], [6.278, 4.186, 16.372], [0.351, 1.605, 22.651], [7.399, 2.706, 18.418], [7.137, 10.078, 16.201], [2.153, 9.743, 18.247], [2.102, 1.643, 20.697], [-0.04, 2.918, 18.413], [9.09, 1.392, 18.583], [2.1, 2.897, 22.28], [0.432, 0.422, 19.065], [7.398, 0.342, 19.154], [2.073, 2.386, 18.568], [5.601, 4.363, 20.887], [5.601, 6.888, 20.694], [-0.198, 4.669, 17.372], [4.215, 2.858, 18.182], [2.046, 4.264, 17.904], [7.809, 6.584, 15.378], [7.351, 0.23, 21.178], [0.35, 5.482, 21.176], [2.772, 0.48, 14.477], [2.915, 6.17, 16.523], [7.35, 1.604, 22.648], [0.352, 0.232, 21.179], [0.294, 1.862, 14.654], [7.352, 5.479, 21.176], [9.103, 6.888, 20.694], [5.6, 8.145, 22.275], [2.101, 9.616, 20.888], [1.183, 0.641, 15.43], [6.91, 3.487, 13.241], [8.436, 5.61, 17.968], [4.728, 0.517, 10.226], [7.462, 2.79, 16.655], [10.168, 3.415, 14.738], [9.839, 4.487, 13.352], [8.488, 1.077, 16.657], [7.168, 5.716, 16.73], [2.84, 9.119, 16.5], [6.079, 1.541, 16.436], [10.037, 7.001, 13.722], [0.407, 9.57, 15.378], [0.817, 4.415, 15.635], [4.896, 2.223, 14.499], [2.563, 0.401, 12.723], [2.342, 5.164, 15.132], [7.355, 7.357, 11.779], [7.723, 5.783, 13.328], [3.686, 3.987, 15.33]]}, "run_times": ["melt and quench of 2 cells with the learned potential PET-MAD, 64 runs (164 atoms): 3,128 to 5,920 s each on 4 vCPUs (AMD EPYC).", "r²SCAN relaxation, 128 runs (164 atoms): 128 to 1,549 s each on 16 vCPUs (AMD EPYC, Intel Xeon).", "HSE06 single point, 4 runs (164 atoms): 584 to 747 s each on 16 vCPUs (Intel Xeon)."]}